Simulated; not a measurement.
{"step": "Al(N(CH3)2)* + H* → Al* + HN(CH3)2*", "face": "RhAl(110)", "about": "Part of a network of reactions for the thermal atomic layer deposition of RhAl on itself. The slab was cut from the crystal at rev-vdW-DF2's lattice (a = 2.990 Å), and is 6.4 Å thick, with its lowest 50% of atoms held and Al and Rh outermost. In rev-vdW-DF2 it had the lowest surface energy of 8 endings of 5 low-index faces that aren't polar, each in its smallest cell, at chemical potentials midway between those of the film's equilibria with its two neighbouring solids. In rev-vdW-DF2's tests of this slab with Cl, CO and an adatom, a finer k-mesh than the energies' moved an energy of adsorption by up to 0.04 eV (2.3%), a wider cell (where the site was the same) by 0.009 eV (0.5%), and more held layers by 0.06 eV (3.7%), where the percentages are of those energies' mean size.", "method": "Plane-wave PAW DFT in our DFT code. rev-vdW-DF2 made the structures and vibrations, from starts that learned potentials proposed, and r²SCAN+rVV10, optB88-vdW and RPBE are single points on those structures. optB88-vdW is close kin to rev-vdW-DF2, so their agreement shows little, and RPBE has no dispersion, so it binds large fragments too weakly. A star marks what is adsorbed. Each fragment is alone in its cell on a clean face, where a film that grows is crowded and rough. Energies are electronic, with no zero-point energy unless they say so. The slab is Al32Rh32, with its lowest 32 atoms held, in a cell of 1.01 nm² by 25 Å, with a dipole correction. Its k-mesh is 2×2 shifted for structures and 3×3 for energies, which are extrapolated from a Gaussian smearing of 0.2 eV. Each energy had a search for lower electronic states. rev-vdW-DF2's also tested for a magnet, and the other methods have spin only where it found one. Wavenumbers are with the slab held still, so by the reduced mass the stretch of a bond to one of its atoms is too low, by up to about half where that atom is much the lighter. Reactants and products are each at their lowest found, and apart, from runs that aren't among those timed here. Atoms count as bonded within 1.22 times the sum of their covalent radii plus 0.1 Å, and hollows of different stacking aren't told apart.", "search": "The learned potential PET-MAD began 18 scans and 40 guesses with the bonds half made, and refined the lowest, which it also tried at 24 other places. Another learned potential climbed from 32 copies of the lowest tops. DFT tried 1 of the lowest paths, and a lower one may exist. Moves between sites and conformers are taken to be faster than the step. One calculator jumped between all these structures, which is the likely cause of any warning on its trajectory's energy.", "known_errors": ["Against 15 barriers of small molecules on Ru, Rh, Ir and NiAl, derived from measurements (three are those of functionals that match molecular beams, one of them RPBE), the mean absolute error was 0.41 eV (46% of the mean size) in rev-vdW-DF2, 0.50 (55%) in r²SCAN+rVV10, 0.35 (39%) in optB88-vdW and 0.16 (18%) in RPBE. On average rev-vdW-DF2 put the 7 from the gas 0.56 eV (77%) too low, the 5 splittings on the surface 0.29 eV (31%) too low and the 3 recombinations 0.28 eV (22%) too high. In rev-vdW-DF2, 29 differences between them of over 0.2 eV (0.87 on average) were 58% off, and 86% had the right sign. So rev-vdW-DF2 missed our pass mark (0.2 eV and 25%, with differences under 50% off and 85% right in sign). RPBE met it. Trends between faces are barely tested. No measured case had a halogen, a precursor or a large ligand, or was on Mo or a silicide.", "In all 26 whole reactions that were checked against tabulated enthalpies (of metal halides, carbonyls and RuO₄), all four methods put the way from the gaseous precursor to the film too far uphill, by a mean 1.6 to 1.9 eV a molecule (47% to 57% of the mean size). Their spread doesn't show this error, and how it's shared among the steps is unknown.", "A random 162 steps were searched again on PET-MAD alone, about three times as hard and from another seed. In rev-vdW-DF2 its top was over 0.1 eV lower (about 14% of a typical barrier) in 24, and that much higher in 11. Only 10 of the lower ones were converged saddles that lead to the products, and those were at most 0.5 eV lower.", "As a test of the program alone, VASP made r²SCAN+rVV10 single points on the same structures for 1099 steps of smaller fragments without spin. Its barriers differed from our DFT code's by a mean 0.004 eV (0.6% of their mean size), and by at most 0.03."], "outcome": "The top is a saddle that was converged on DFT's forces, with a negative curvature along its mode. DFT relaxations from its two sides gave the structures before and after it. Those could stop at 0.05 eV/Å, so either may be a shelf and no true minimum. It's the highest point of a path of several stages, not all of which DFT followed.", "top_above_the_reactants_eV": {"rev-vdW-DF2": 1.17, "r²SCAN+rVV10": 1.31, "optB88-vdW": 1.19, "RPBE": 1.52, "range": "0.35 eV, 27% of their mean size (0.14 eV without RPBE)"}, "reaction_energy_eV": {"rev-vdW-DF2": 0.73, "r²SCAN+rVV10": 0.88, "optB88-vdW": 0.69, "RPBE": 1.07, "range": "0.38 eV, 45% of their mean size (0.19 eV without RPBE)", "signs": "agree"}, "rates": {"about": "By transition-state theory, at kT/h over the highest in free energy of the top and the two sides, with no tunnelling, diffusion or count of equivalent paths. Where two fragments meet, a constant is per site, and is to be multiplied by both coverages. The adsorbate's atoms vibrate harmonically on a rigid slab, with imaginary modes and those under 50 cm⁻¹ raised to that, which understates the entropy of what is loosely bound.", "°C": [200, 300, 400], "forward": {"rev-vdW-DF2_zero_point_change_to_the_top_eV": -0.02, "rev-vdW-DF2_prefactor_over_the_top_at_300_°C_per_s": "1.5e+12", "log10_rate_constant_per_s": {"rev-vdW-DF2": [-0.1, 2.1, 3.6], "r²SCAN+rVV10": [-1.6, 0.8, 2.5], "optB88-vdW": [-0.3, 1.9, 3.5], "RPBE": [-3.8, -0.9, 1.0], "range": [3.7, 3.0, 2.6], "range_without_RPBE": [1.5, 1.3, 1.1]}}, "backward": {"rev-vdW-DF2_zero_point_change_to_the_top_eV": -0.22, "rev-vdW-DF2_prefactor_over_the_top_at_300_°C_per_s": "5.3e+12", "log10_rate_constant_per_s": {"rev-vdW-DF2": [10.3, 10.8, 11.1], "r²SCAN+rVV10": [10.4, 10.8, 11.2], "optB88-vdW": [9.7, 10.3, 10.7], "RPBE": [10.3, 10.8, 11.1], "range": [0.7, 0.5, 0.5], "range_without_RPBE": [0.7, 0.5, 0.5]}}}, "in_rev-vdW-DF2": {"apart": {"Al(N(CH3)2)*": "Al to 2 Al and 2 Rh", "H*": "H to 1 Al and 2 Rh", "Al*": "Al to 2 Al and 2 Rh", "HN(CH3)2*": "N to 1 Al"}, "along_the_path": {"before": {"eV_against_the_top_on_the_structures_mesh": -1.09, "parting_Al1–N6_Å": 1.78, "forming_N6–H11_Å": 4.1, "bonded": "Al to 2 Al and 2 Rh; H to 1 Rh"}, "top": {"eV_against_the_top_on_the_structures_mesh": 0.0, "parting_Al1–N6_Å": 1.95, "forming_N6–H11_Å": 1.48, "bonded": "Al to 1 Al and 2 Rh"}, "after": {"eV_against_the_top_on_the_structures_mesh": -0.75, "parting_Al1–N6_Å": 2.06, "forming_N6–H11_Å": 1.04, "bonded": "Al to 2 Al and 2 Rh"}}, "at_the_top": {"bonds_to_the_slab_Å": {"Al1–Rh(s)": [2.41, 2.47], "Al1–Al(s)": [2.67]}, "own_bonds_Å": {"Al1–N6": 1.95, "C2–N6": 1.47, "N6–C7": 1.47}, "bader_charge_e": 0.97, "bader_charges_e": {"Al1": 1.52, "C2": 0.29, "N6": -1.25, "C7": 0.3}, "work_function_eV": {"clean": 5.05, "with_it": 4.0}, "d_band_centre_of_the_bonded_atoms_when_clean_eV": -1.61, "largest_move_of_a_slab_atom_Å": 0.26, "wavenumbers_cm-1": "1327i 67 89 110 140 161 170 200 252 264 334 372 516 881 912 1021 1043 1076 1125 1160 1208 1381 1406 1421 1429 1441 1447 2905 2909 2971 2974 2988 2994", "structure_Å": "Al1 0.00 0.00 1.78; C2 0.47 -2.39 3.42; H3 -0.48 -2.66 2.93; H4 0.26 -2.07 4.45; H5 1.11 -3.29 3.45; N6 1.14 -1.33 2.65; C7 2.40 -0.92 3.29; H8 2.94 -0.21 2.65; H9 2.22 -0.46 4.27; H10 3.05 -1.81 3.43; H11 1.61 -2.08 1.47; Al(s) 1.51 -0.87 -0.24; Rh(s) -1.18 -0.83 -0.15; Rh(s) 0.57 1.55 -0.06"}}, "run_times": ["a search for a fragment's poses with the learned potential PET-MAD (74 atoms): 496 s on 16 vCPUs (Intel Xeon).", "a search for a step's saddles with the learned potential PET-MAD (75 atoms): 1,819 s on 16 vCPUs (Intel Xeon).", "rev-vdW-DF2 search for a saddle and its ends in our DFT code, with the learned potential PET-MAD choosing the steps (75 atoms): 628 s on 16 vCPUs (Intel Xeon).", "rev-vdW-DF2 relaxation of a slab in our DFT code (64 atoms): 21 s on 16 vCPUs (AMD EPYC).", "rev-vdW-DF2 single point on a slab in our DFT code, with a search for lower electronic states, 3 runs (64 to 75 atoms): 12 to 265 s each on 16 vCPUs (AMD EPYC, Intel Xeon).", "r²SCAN+rVV10 single point on a slab in our DFT code, with a search for lower electronic states, 2 runs (64 to 75 atoms): 72 to 114 s each on 16 vCPUs (AMD EPYC).", "optB88-vdW single point on a slab in our DFT code, with a search for lower electronic states, 2 runs (64 to 75 atoms): 21 to 44 s each on 16 vCPUs (AMD EPYC).", "RPBE single point on a slab in our DFT code, with a search for lower electronic states, 2 runs (64 to 75 atoms): 18 to 40 s each on 16 vCPUs (AMD EPYC).", "searches for saddles and their ends with a learned potential, and not DFT (75 atoms): 7 s on one shared H100.", "rev-vdW-DF2 force constants of an adsorbate by finite differences in our DFT code, 2 runs (75 atoms): 284 to 356 s each on 16 vCPUs (AMD EPYC)."]}